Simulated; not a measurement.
{"film": "Co", "face": "Co(0001)", "precursor": "Co(acac)3", "co_reactants": ["chd"], "abbreviations": {"Hacac": "acetylacetone (enol), C5H8O2", "acac": "acetylacetonate, C5H7O2", "chd": "1,3-cyclohexadiene, C6H8"}, "about": "A calculated cycle of thermal atomic layer deposition (ALD), in growth on one face of the film itself, so it says nothing of nucleation on another material. Its values are calculated, and use a measurement only where they say so. The precursor and the process may never have been tried, and volatility wasn't calculated. * marks an adsorbed species, (g) a gas and (s) a solid. Formulas show which atoms are joined, and no multiple bonds.", "caveat": "In rev-vdW-DF2's tests of this slab with Cl, CO and an adatom, a finer k-mesh than the energies' moved an energy of adsorption by up to 0.02 eV (1.2%), a wider cell (where the site was the same) by 0.01 eV (0.7%), and more held layers by 0.02 eV (0.9%), where the percentages are of those energies' mean size. r²SCAN+rVV10 makes the clean slab a stronger magnet than rev-vdW-DF2 does (1.80 μB an atom against 1.67), and can stand apart on it: counted from CH₄ and H₂, it puts a C atom 0.67 eV higher, against at most 0.13 on the pure metals without spin.", "series": ["Thermal ALD on Co(0001) with chd, in which the metal's precursor changes", "Thermal ALD on Co(0001) from Co(acac)3, in which the co-reactant changes", "Thermal ALD from Co(acac)3 and chd, in which the film or its face changes"], "conditions": "Co(acac)3 at 10 Pa for 2 s, then chd at 100 Pa for 10 s, each followed by 5 s in vacuum.", "method": {"slab": "The slab was cut from the crystal at rev-vdW-DF2's lattice (a = 2.478, c = 4.003 Å), and is 6.0 Å thick, with its lowest 50% of atoms held. It's a magnet in rev-vdW-DF2, with up to 1.7 μB on an atom, and the learned potentials that proposed its structures take no spin.", "dft": "Plane-wave PAW DFT in our DFT code. Each adsorbed fragment and each step was calculated alone on a slab about 11 to 14 Å wide. Learned potentials proposed poses and paths, and rev-vdW-DF2 gave the structures and the adsorbates' harmonic vibrations. r²SCAN+rVV10, optB88-vdW and RPBE are single points on those. optB88-vdW is close kin to rev-vdW-DF2, so their agreement shows little. RPBE has no dispersion, and can leave a molecule unbound on those structures, which acts as a false barrier to its landing, so its kinetics means little for bulky precursors.", "network": "The steps were listed by rule: the loss of each ligand, the scissions of small fragments, chosen transfers of H and of ligands, and the ways to volatile products. A step outside that list may be faster. A metal complex or silane that any of our cycles doses is taken only in the pose in which it lands, even where a step makes it on the face. Some have a form that is lower by 0.2 to about 2 eV, so such a step can be far too slow. A larger ligand breaks down only by the one or two routes that a rough search with the learned potential PET-MAD found easiest, and takes H in one order. That choice matters: for one Ru precursor, adding other cycles' carbon fragments cut the growth 7 to 600 times, and the precursor's own deposition thousands of times.", "rates": "Harmonic transition-state theory, on the adsorbates' own modes less a saddle's lowest, with those under 50 cm⁻¹ raised to that, and ideal gases with their full entropy. There's no tunnelling, and equivalent paths count once. Diffusion and a molecule's landing in its adsorbed state are assumed to have no barrier. An atom joins or leaves a solid, with no barrier, as a bare adatom. On a flat face a lone one usually lies well above the solid, so the last ligand may leave more easily at a real step or island. A metal atom can also do so with one of the face's O, as at a kink, and in a further run with one halogen. Either can give etching, which may or may not be real. Where DFT's layers of a compound film's own elements, or of Al or Zn, gather into islands, atoms also pass straight between those and the solids, which can speed etching as well as growth, though a step's values are a lone adatom's. Other atoms first have to leave theirs.", "simulation": "Our own mean-field rate equations, with 15 sites a nm² and nothing fitted to measurements, ran from the clean face for up to 100 cycles. Residues can go on building up for thousands, so even a growth that isn't marked as still changing may later fall, or stop. By-products never return, one with a metal, Si or B but no C or H leaves no faster than its vapour pressure in that functional allows (where it isn't also a reactant, and the calculated solids and 100 Pa of O2 can make it up; RPBE's is often many powers of ten above the others', and can give false etching), and the face keeps its structure. In a cycle, residues stay on top and block the face, and a solid that their chemical potentials favour is only noted. The precursor was also run by itself, on the steps that all its cycles on this face share, and once more with its metal's carbides, nitrides, oxides and phosphides free to grow and one atomic layer of the film within reach. Any carbon of its own can also become graphite, with no barrier, in a third such run, and in no other. In those three its own O, and its N except on a nitride, are crowded as its other fragments are. No other solid has a surface of its own, so the model can miss the growth of an oxide that ends a real window. The cycles ended sooner only where they repeated exactly, or were very slow to integrate. Any others are marked as still changing if their deposit varied by over 5% plus 0.005 atoms a nm² in the last 30, unless they swing. A swing's mean can depend on the time steps. Bare foreign adatoms that are under 1e-20 a site name no solid, unless the face also holds islands of them, or bare carbon chains.", "crowding": "A fragment's binding weakens as in DFT's layers of it, or of one with the same two or more atoms other than H, and steeply beyond the densest, which a small cell can make too sharp for a large ligand. Any other, and NH3, is raised by the layer's spreading pressure times its van der Waals footprint, and if it's volatile by at most its binding. Any attraction in DFT's layers is left out, unless single atoms gather into islands. A gas with a calculated vapour pressure counts as volatile above 1e-4 Pa, a sharp switch that can itself start or stop the growth. Only this cycle's own layers lend their curves, so another cycle on this face may crowd the same fragment differently. A molecule that may lie on top of the layer takes almost no room, so one that evaporates slowly can pile up past a layer. A metal complex's saddle is raised as its reactants are, and any other by the mean of its two sides. There are no hydrogen bonds between unlike species, so NH3 and H2O are hindered too much. In 5678 of our rev-vdW-DF2 calculations of a fragment or a saddle in a layer of another, made after this rule was chosen, the mean rise was 0.52 eV, and 0.80 eV by this rule, whose mean error was 0.50 eV (77% of the rises' mean size). 40% of those layers were of O, CO, Cl or F, and 75% on pure metals. A full layer can jam, since a step's products need their whole size in it, which can give a false lack of growth. Growth can be very sensitive to those sizes: making one residue 7% smaller cut one cycle's a hundredfold, and giving fragments that differ only in H their own sizes, in place of one, moved some onsets by over 200 K, in several functionals alike. The model also assumes that H crowds only H, that bare metal atoms crowd only each other, that a co-reactant's own O, N, halogen, Si, B, Al or Zn species crowd only each other (but for O beside a halide or oxide precursor), and that all the rest crowd each other. In DFT's layers those groups do crowd each other. The assumption stands in for a real layer's defects and for reactions on top of it, so the groups' amounts can add up to more than a real face holds. One further run has a single group. Where a layer was calculated in two cells, and its lone fragment binds more strongly in the wider one than in the narrower, that gain is left out, as is any smaller repulsion."}, "checks_against_measurements": ["This model missed our pass mark against published processes (70% of each outcome right, and temperatures within 50 K, better than guessing their median and 75% in order). So did an earlier version, whose cases guided its changes. It ran at its own doses, on flat faces, and is fitted to no case, but wasn't built blind to any. Growth counted, self-limited or not, at any temperature that the paper tried, unless one foreign solid stayed favoured. The figures are rev-vdW-DF2's. Its new cases are too few for a pass. Of 6 processes that grew the metal, it grew it in 3, but all of those are just old cases with one more dose. In 6 that grew an oxide or a nitride, it grew no metal, but nothing else either. For 7 precursors, its temperatures of decomposition were a mean 219 K from the published ones (42% of the absolute temperature; +162 K with its sign), or 120 K (23%; +40 K) if their carbon can become graphite, against 85 K for guessing their median. Many of the published ones are only upper bounds, and one is disputed. On the old cases, which are no test of the changes, it grew the metal in 19 of the 24 that did (RPBE in 4, and rev-vdW-DF2 in 2 if every adsorbate crowds every other), and wrongly in 3 of the 11 that didn't. It was off by 78 K (16%; +58 K) in 18 lowest reported temperatures of growth, against 47 K for guessing, and by 267 K (50%; +255 K) in 8 of decomposition, or 126 K (24%; +37 K) with graphite, against 86 K. Temperatures outside 50 to 650 °C count as those ends, and without graphite 9 of the 15 precursors didn't decompose below 650 °C. Most of the processes that grew the metal burn the ligands of Ru, Rh or Ir, and none confirms the model's growth from a chloride, or of a silicide or an aluminide.", "The model also missed our pass mark on published processes for Co, Cu, Ni, Pt, W and four nitrides, with no silicide or aluminide among them. They were listed beforehand, but the model was then changed after runs on closely related cycles, and a few weren't calculated. In rev-vdW-DF2 it grew the metal in 13 of 15 that did (7 if every adsorbate crowds every other, and 4 in RPBE), though two of those were only a Cu precursor's own decomposition. The count stayed at 13 until more of nitrogen's steps were added, which made it 14, but that came after these results had been seen, so the gain is no test. It grew the metal in just 2 of 12 more that had been set aside as poorer tests. It grew a conducting nitride in 2 of 10 that did, and only from 450 °C. Of 28 that gave an oxide, another nitride or nothing, it wrongly grew the conductor in 11 (4 with that crowding), and nothing in 14. With O₂ or O₃ as the only co-reactant, all 12 processes of Co, Cu, Ni and W really gave oxides, but it gave the metal in 7. It was off by a mean 122 K (23% of the absolute temperature; +89 K with its sign) in 11 lowest reported temperatures of growth, most of all on the nitrides, against 79 K for guessing their median. In 11 temperatures of decomposition, many only bounds and none on Cu or Ni, it was off by 264 K (51%; +264 K), or 135 K (26%; +84 K) with graphite, against 66 K. Those figures count as 650 °C the 2 that didn't grow below that, and the 7 that didn't decompose (1 with graphite).", "Against the tabulated enthalpies of 26 whole reactions of 12 precursors (halides, carbonyls and RuO₄), for each molecule of precursor, the mean absolute error was 1.57 eV (47% of the mean size) in rev-vdW-DF2, 1.59 (47%) in r²SCAN+rVV10, 1.94 (57%) in optB88-vdW and 1.76 (52%) in RPBE. Every one was too far uphill in every method, so the methods' spread doesn't show this error. VASP repeated three of them in all but RPBE, and was a further 0.05 to 0.36 eV uphill (2% to 13% of the error). In rev-vdW-DF2, 93 differences between them of over 0.3 eV (5.1 on average) were 15% off, and 95% had the right sign. So rev-vdW-DF2 missed our pass mark (0.5 eV and 15%). For 3 that burn two precursors' ligands, the mean absolute error was 5.53 eV (8.9% of the mean size) in rev-vdW-DF2, 4.46 (7.1%) in r²SCAN+rVV10, 5.67 (9.1%) in optB88-vdW and 4.88 (7.8%) in RPBE. So rev-vdW-DF2 missed our pass mark (the same).", "Against 15 barriers of small molecules on Ru, Rh, Ir and NiAl, derived from measurements (three are those of functionals that match molecular beams, one of them RPBE), the mean absolute error was 0.41 eV (46% of the mean size) in rev-vdW-DF2, 0.50 (55%) in r²SCAN+rVV10, 0.35 (39%) in optB88-vdW and 0.16 (18%) in RPBE. On average rev-vdW-DF2 put the 7 from the gas 0.56 eV (77%) too low, the 5 splittings on the surface 0.29 eV (31%) too low and the 3 recombinations 0.28 eV (22%) too high. In rev-vdW-DF2, 29 differences between them of over 0.2 eV (0.87 on average) were 58% off, and 86% had the right sign. So rev-vdW-DF2 missed our pass mark (0.2 eV and 25%, with differences under 50% off and 85% right in sign). RPBE met it. Trends between faces are barely tested. No measured case had a halogen, a precursor or a large ligand, or was on Mo or a silicide.", "Against 9 binding energies of H, O and small molecules on Ru, Rh and Ir, derived from measurements, the mean absolute error was 0.33 eV (29% of the mean size) in rev-vdW-DF2, 0.49 (43%) in r²SCAN+rVV10, 0.33 (29%) in optB88-vdW and 0.29 (25%) in RPBE. In rev-vdW-DF2, all of them were too strong. RPBE's error is mostly that of NH₃ and two alkanes, which it binds too weakly or not at all. In rev-vdW-DF2, 7 differences between them of over 0.2 eV (0.61 on average) were 25% off, and 100% had the right sign. So rev-vdW-DF2 missed our pass mark (0.2 eV and 25%, with differences under 50% off and 85% right in sign). Trends between faces are barely tested. No measured case had a halogen, a precursor or a large ligand, or was on Mo or a compound."], "this_network": {"fragments": 85, "steps": {"with a saddle": 106, "with no saddle on their lowest proposed path": 4, "with an estimated top": 6}, "layers": 11}, "how_steps_are_given": "Each functional's list is the reaction energy and the barrier (electronic, in eV), and log10 of the rate constant per second at 200, 300 and 400 °C. All are for the bare face, and count from reactants that lie apart, so crowding changes them. A rate is the constant times each reactant's coverage, and a landing's is for one site at its dose's pressure. The bonds and the prefactor are rev-vdW-DF2's, and the prefactor goes with the electronic barrier at 300 °C. The lists of fastest steps rank only scissions, chosen transfers and desorption, and not additions or most other reverse steps, which may be faster.", "cycle": {"simulation": "rev-vdW-DF2's at 400 °C", "outcome": "no growth of Co, with solid C favoured", "route": "A closed route for one unit of film, which doesn't run at any useful rate. It's pieced together from the commonest steps in any of that simulation's cycles, with a preference for taking up a co-reactant and for ordinary by-products.", "net": {"reaction": "Co(acac)3(g) + 3/4 chd(g) → Co(s) + 27/4 C2H4(g) + 6 CO(g)", "electronic energy, and free energy at 200, 300 and 400 °C with each gas at 1 bar, in eV": {"rev-vdW-DF2": [11.53, 1.96, 0.17, -1.6], "r²SCAN+rVV10": [12.85, 3.28, 1.49, -0.28], "optB88-vdW": [11.23, 1.66, -0.13, -1.9], "RPBE": [8.09, -1.48, -3.27, -5.03]}, "agreement": "The functionals disagree on the sign at 300 °C, where they differ by up to 4.76 eV, or 376% of its mean size.", "by_other_methods": {"about": "Enthalpy at 298 K, partly from measurement. The gases and the solid's free atoms are in each method, in Gaussians, with rev-vdW-DF2's vibrations. The atoms condense by their elements' measured enthalpies of sublimation (CRC Handbook, 2000), and a compound forms from its elements in rev-vdW-DF2. It has no spin–orbit coupling, whose lowering of a heavy atom would put deposition further downhill. No rate or simulation uses it. Against the tabulated enthalpies of 12 reductions of gaseous halides and oxides by H₂, the mean absolute error was 0.46 eV (20% of the mean size) in ωB97M-V, 0.55 (23%) in ωB97M(2) and 0.35 (15%) in CCSD(T). So ωB97M-V missed our pass mark (0.5 eV and 15%). On the 26 reactions by which the slabs' methods were checked, the mean absolute error was 0.72 eV (21% of the mean size) in ωB97M-V, 0.85 (25%) in ωB97M(2) and 0.32 (9.4%) in CCSD(T). On the 3 that burn ligands, the mean absolute error was 1.68 eV (2.7% of the mean size) in ωB97M-V, 1.68 (2.7%) in ωB97M(2) and 0.32 (2.1%) in CCSD(T) (on the 1 that gave a value). No scored case had Rh or Ir. The double hybrid ωB97M(2) can break down on Ni and Co complexes: it gives 4.0 eV for Ni(CO)4 → Ni + 4 CO, over twice CCSD(T)'s 1.9. No scored case had Co.", "enthalpy_at_25_°C_eV": {"ωB97M-V": 8.02, "ωB97M(2)": 8.82}}}, "doses": [{"dose": "Co(acac)3", "sum": "Co(acac)3(g) + 21/2 CCHCC* + 3/2 C* → Co(s) + 21/2 CHCCHCHC* + 6 CO(g)", "steps": [{"step": "Co(acac)3(g) → Co(acac)3*", "rev-vdW-DF2": [-2.61, 0.0, 3.6, 3.6, 3.6], "r²SCAN+rVV10": [-3.41, 0.0, 3.6, 3.6, 3.6], "optB88-vdW": [-2.55, 0.0, 3.6, 3.6, 3.6], "RPBE": [1.96, 1.96, -24.6, -21.2, -18.7]}, {"step": "Co(acac)3* → Co(acac)2* + acac*", "note": "Its lowest proposed path only rose, with no saddle, so the barrier is a lower bound for that path.", "rev-vdW-DF2": [-0.54, 0.28, 9.9, 10.4, 10.7], "r²SCAN+rVV10": [-0.17, 0.4, 8.6, 9.3, 9.8], "optB88-vdW": [-0.4, 0.27, 10.0, 10.5, 10.8], "RPBE": [-0.06, 0.15, 11.2, 11.5, 11.7], "log10_prefactor": 12.8}, {"step": "Co(acac)2* → Co(CH3C(O)CHC(CH2)O)(acac)* + H*", "rev-vdW-DF2": [-0.37, 0.32, 10.5, 10.9, 11.2], "r²SCAN+rVV10": [-0.37, 0.38, 9.9, 10.4, 10.7], "optB88-vdW": [-0.29, 0.43, 9.4, 10.0, 10.4], "RPBE": [-0.11, 0.6, 7.6, 8.5, 9.1], "bonds_at_the_saddle": "C–H 1.46 Å", "log10_prefactor": 13.7}, {"step": "Co(CH3C(O)CHC(CH2)O)(acac)* → Co(acac)* + CH3C(O)CHC(CH2)O*", "note": "Its lowest proposed path only rose, with no saddle, so the barrier is a lower bound for that path.", "rev-vdW-DF2": [0.42, 0.75, 6.0, 7.2, 8.1], "r²SCAN+rVV10": [0.27, 0.29, 10.9, 11.3, 11.6], "optB88-vdW": [0.57, 0.84, 5.0, 6.5, 7.5], "RPBE": [0.26, 0.73, 6.1, 7.4, 8.2], "log10_prefactor": 13.8}, {"step": "Co(acac)* → Co(CH3C(O)CHC(CH2)O)* + H*", "rev-vdW-DF2": [-0.4, 0.44, 9.1, 9.8, 10.3], "r²SCAN+rVV10": [-0.47, 0.38, 9.8, 10.4, 10.8], "optB88-vdW": [-0.26, 0.45, 9.0, 9.7, 10.2], "RPBE": [-0.11, 0.32, 10.4, 10.9, 11.2], "bonds_at_the_saddle": "C–H 1.44 Å", "log10_prefactor": 13.7}, {"step": "Co(CH3C(O)CHC(CH2)O)* → Co* + CH3C(O)CHC(CH2)O*", "rev-vdW-DF2": [0.38, 0.68, 4.9, 6.2, 7.1], "r²SCAN+rVV10": [0.38, 0.38, 8.3, 9.0, 9.5], "optB88-vdW": [0.34, 0.62, 5.5, 6.7, 7.5], "RPBE": [0.35, 0.68, 4.8, 6.1, 7.0], "bonds_at_the_saddle": "Co–O 2.65 Å", "log10_prefactor": 12.1}, {"step": "acac* → CH3C(O)CHC(CH2)O* + H*", "rev-vdW-DF2": [-0.12, 0.85, 5.8, 7.1, 8.1], "r²SCAN+rVV10": [-0.06, 0.93, 4.9, 6.4, 7.5], "optB88-vdW": [0.0, 0.94, 4.8, 6.3, 7.4], "RPBE": [0.15, 1.02, 3.9, 5.6, 6.8], "bonds_at_the_saddle": "C–H 1.54 Å", "log10_prefactor": 14.6}, {"step": "CH3C(O)CHC(CH2)O* → CH2C(O)CHC(CH2)O* + H*", "times": "3", "rev-vdW-DF2": [-0.13, 0.78, 6.0, 7.2, 8.1], "r²SCAN+rVV10": [-0.29, 0.96, 4.1, 5.7, 6.8], "optB88-vdW": [-0.01, 0.84, 5.4, 6.7, 7.7], "RPBE": [0.14, 0.9, 4.7, 6.2, 7.2], "bonds_at_the_saddle": "C–H 1.51 Å", "log10_prefactor": 14.1}, {"step": "CH2C(O)CHC(CH2)O* → CH2C(O)CHC(CH)O* + H*", "times": "3", "rev-vdW-DF2": [0.21, 0.79, 6.2, 7.5, 8.4], "r²SCAN+rVV10": [0.13, 0.98, 4.2, 5.8, 7.0], "optB88-vdW": [0.27, 0.86, 5.5, 6.9, 7.8], "RPBE": [0.32, 0.91, 4.9, 6.4, 7.5], "bonds_at_the_saddle": "C–H 1.76 Å", "log10_prefactor": 14.5}, {"step": "CH2C(O)CHC(CH)O* → CH2C(O)CHC(C)O* + H*", "times": "3", "rev-vdW-DF2": [0.07, 0.61, 7.7, 8.7, 9.4], "r²SCAN+rVV10": [0.25, 0.79, 5.8, 7.1, 8.0], "optB88-vdW": [0.12, 0.66, 7.1, 8.2, 9.0], "RPBE": [0.15, 0.7, 6.7, 7.8, 8.7], "bonds_at_the_saddle": "C–H 1.65 Å", "log10_prefactor": 14.0}, {"step": "CH2C(O)CHC(C)O* → CC(O)CHCO* + CH2*", "times": "3", "rev-vdW-DF2": [0.73, 0.98, 3.9, 5.6, 6.8], "r²SCAN+rVV10": [1.36, 1.36, -0.2, 2.2, 3.9], "optB88-vdW": [0.77, 1.02, 3.5, 5.2, 6.5], "RPBE": [0.57, 1.0, 3.7, 5.4, 6.6], "bonds_at_the_saddle": "C–C 2.04 Å", "log10_prefactor": 14.2}, {"step": "CC(O)CHCO* → OCCHCO* + C*", "times": "3", "rev-vdW-DF2": [-0.1, 0.62, 6.8, 7.9, 8.6], "r²SCAN+rVV10": [0.21, 0.81, 4.8, 6.2, 7.2], "optB88-vdW": [-0.12, 0.62, 6.8, 7.9, 8.6], "RPBE": [0.04, 0.74, 5.5, 6.8, 7.7], "bonds_at_the_saddle": "C–C 1.92 Å", "log10_prefactor": 13.3}, {"step": "OCCHCO* → CHCO* + CO*", "times": "3", "rev-vdW-DF2": [-0.78, 0.45, 9.2, 10.0, 10.6], "r²SCAN+rVV10": [-0.72, 0.51, 8.6, 9.5, 10.1], "optB88-vdW": [-0.73, 0.47, 8.9, 9.8, 10.4], "RPBE": [-0.91, 0.27, 11.1, 11.5, 11.9], "bonds_at_the_saddle": "C–C 1.73 Å", "log10_prefactor": 13.9}, {"step": "CHCO* → CO* + CH*", "times": "3", "rev-vdW-DF2": [-0.47, 0.44, 8.9, 9.7, 10.2], "r²SCAN+rVV10": [-0.01, 0.66, 6.5, 7.7, 8.5], "optB88-vdW": [-0.53, 0.42, 9.1, 9.8, 10.3], "RPBE": [-0.51, 0.37, 9.6, 10.3, 10.7], "bonds_at_the_saddle": "C–C 1.76 Å", "log10_prefactor": 13.5}, {"step": "CO* → CO(g)", "times": "6", "rev-vdW-DF2": [1.79, 1.79, -2.8, 0.4, 2.6], "r²SCAN+rVV10": [1.69, 1.69, -1.8, 1.2, 3.3], "optB88-vdW": [1.71, 1.71, -2.0, 1.0, 3.2], "RPBE": [1.22, 1.22, 3.2, 5.3, 6.8], "log10_prefactor": 16.1}, {"step": "CH2* → CH* + H*", "times": "3", "rev-vdW-DF2": [-0.38, 0.19, 11.6, 11.9, 12.1], "r²SCAN+rVV10": [-0.24, 0.37, 9.7, 10.3, 10.7], "optB88-vdW": [-0.37, 0.22, 11.3, 11.6, 11.8], "RPBE": [-0.31, 0.25, 11.0, 11.4, 11.6], "bonds_at_the_saddle": "C–H 1.58 Å", "log10_prefactor": 13.5}, {"step": "CCHCC* + H* → CCHCHC*", "times": "21/2", "rev-vdW-DF2": [-0.38, 0.96, 2.7, 4.5, 5.8], "r²SCAN+rVV10": [0.0, 1.19, 0.2, 2.5, 4.0], "optB88-vdW": [-0.45, 0.98, 2.5, 4.4, 5.6], "RPBE": [-0.44, 0.99, 2.4, 4.3, 5.6], "bonds_at_the_saddle": "C–H 1.40 Å", "log10_prefactor": 13.0}, {"step": "C* + H* → CH*", "times": "9/2", "rev-vdW-DF2": [-0.28, 0.75, 5.6, 7.0, 8.0], "r²SCAN+rVV10": [-0.4, 0.82, 4.9, 6.4, 7.5], "optB88-vdW": [-0.33, 0.76, 5.5, 7.0, 8.0], "RPBE": [-0.44, 0.75, 5.6, 7.0, 8.0], "bonds_at_the_saddle": "C–H 1.66 Å", "log10_prefactor": 13.7}, {"step": "CCHCHC* + CH* → CHCCHCHC*", "times": "21/2", "rev-vdW-DF2": [-0.38, 0.74, 5.2, 6.6, 7.6], "r²SCAN+rVV10": [-0.91, 0.48, 7.9, 8.9, 9.5], "optB88-vdW": [-0.42, 0.77, 4.9, 6.4, 7.4], "RPBE": [-0.63, 0.7, 5.6, 6.9, 7.9], "bonds_at_the_saddle": "C–C 1.89 Å", "log10_prefactor": 13.1}, {"step": "Co* → Co(s)", "reaction_energy_eV": {"rev-vdW-DF2": -1.03, "r²SCAN+rVV10": -0.95, "optB88-vdW": -0.98, "RPBE": -0.94}}]}, {"dose": "chd", "sum": "3/4 chd(g) + 21/2 CHCCHCHC* → 27/4 C2H4(g) + 21/2 CCHCC* + 3/2 C*", "steps": [{"step": "chd(g) → chd*", "times": "3/4", "rev-vdW-DF2": [-1.77, 0.0, 5.0, 4.9, 4.9], "r²SCAN+rVV10": [-1.9, 0.0, 5.0, 4.9, 4.9], "optB88-vdW": [-1.6, 0.0, 5.0, 4.9, 4.9], "RPBE": [0.02, 0.02, -0.1, 0.0, 0.1]}, {"step": "chd* → cyclo[CCHCH2CH2CHCH]* + H*", "times": "3/4", "rev-vdW-DF2": [0.2, 0.65, 7.7, 8.7, 9.4], "r²SCAN+rVV10": [0.28, 0.76, 6.4, 7.7, 8.5], "optB88-vdW": [0.22, 0.69, 7.2, 8.3, 9.1], "RPBE": [0.22, 0.68, 7.3, 8.4, 9.1], "bonds_at_the_saddle": "C–H 1.70 Å", "log10_prefactor": 14.4}, {"step": "cyclo[CCHCH2CH2CHCH]* → cyclo[CCHCH2CHCHCH]* + H*", "times": "3/4", "rev-vdW-DF2": [-0.29, 0.26, 11.3, 11.5, 11.7], "r²SCAN+rVV10": [-0.34, 0.33, 10.6, 11.0, 11.3], "optB88-vdW": [-0.22, 0.36, 10.2, 10.7, 11.0], "RPBE": [-0.1, 0.45, 9.3, 9.9, 10.4], "bonds_at_the_saddle": "C–H 1.47 Å", "log10_prefactor": 13.9}, {"step": "cyclo[CCHCH2CHCHCH]* → cyclo[CCHCHCHCHCH]* + H*", "times": "3/4", "rev-vdW-DF2": [-0.47, 0.62, 8.0, 8.9, 9.5], "r²SCAN+rVV10": [-0.63, 0.58, 8.4, 9.3, 9.9], "optB88-vdW": [-0.43, 0.76, 6.5, 7.7, 8.5], "RPBE": [-0.34, 0.82, 5.8, 7.1, 8.1], "bonds_at_the_saddle": "C–H 1.41 Å", "log10_prefactor": 14.4}, {"step": "cyclo[CCHCHCHCHCH]* → CHCHCHCHCHC*", "times": "3/4", "rev-vdW-DF2": [-0.07, 0.7, 5.7, 6.9, 7.8], "r²SCAN+rVV10": [0.34, 0.86, 4.0, 5.5, 6.6], "optB88-vdW": [0.0, 0.74, 5.3, 6.6, 7.5], "RPBE": [0.1, 0.76, 5.0, 6.4, 7.3], "bonds_at_the_saddle": "C–C 1.88 Å", "log10_prefactor": 13.1}, {"step": "CHCHCHCHCHC* → CHCHCCHCHC* + H*", "times": "3/4", "rev-vdW-DF2": [0.05, 0.72, 7.4, 8.5, 9.3], "r²SCAN+rVV10": [0.03, 0.75, 7.1, 8.2, 9.1], "optB88-vdW": [0.13, 0.76, 6.9, 8.1, 9.0], "RPBE": [0.15, 0.78, 6.8, 8.0, 8.9], "bonds_at_the_saddle": "C–H 1.57 Å", "log10_prefactor": 14.8}, {"step": "CHCHCCHCHC* → CCHCHC* + C2H2*", "times": "3/4", "rev-vdW-DF2": [-0.23, 0.8, 4.8, 6.3, 7.3], "r²SCAN+rVV10": [-0.18, 0.93, 3.5, 5.2, 6.4], "optB88-vdW": [-0.21, 0.81, 4.7, 6.2, 7.2], "RPBE": [-0.24, 0.87, 4.1, 5.6, 6.8], "bonds_at_the_saddle": "C–C 2.35 Å", "log10_prefactor": 13.3}, {"step": "CHCCHCHC* → CCHCHC* + CH*", "times": "21/2", "rev-vdW-DF2": [0.38, 1.11, 1.6, 3.6, 5.0], "r²SCAN+rVV10": [0.91, 1.39, -1.3, 1.2, 3.0], "optB88-vdW": [0.42, 1.18, 0.9, 3.0, 4.5], "RPBE": [0.63, 1.33, -0.7, 1.7, 3.4], "bonds_at_the_saddle": "C–C 1.89 Å", "log10_prefactor": 13.4}, {"step": "CCHCHC* → CCHCC* + H*", "times": "45/4", "rev-vdW-DF2": [0.38, 1.34, 0.2, 2.5, 4.1], "r²SCAN+rVV10": [0.0, 1.19, 1.8, 3.8, 5.2], "optB88-vdW": [0.45, 1.43, -0.7, 1.8, 3.5], "RPBE": [0.44, 1.43, -0.7, 1.7, 3.4], "bonds_at_the_saddle": "C–H 1.40 Å", "log10_prefactor": 14.3}, {"step": "CCHCC* → CHC* + C2*", "times": "3/4", "rev-vdW-DF2": [0.23, 1.18, 1.1, 3.3, 4.8], "r²SCAN+rVV10": [0.07, 1.17, 1.2, 3.4, 4.9], "optB88-vdW": [0.24, 1.2, 0.9, 3.1, 4.6], "RPBE": [0.28, 1.25, 0.4, 2.7, 4.3], "bonds_at_the_saddle": "C–C 1.99 Å", "log10_prefactor": 13.7}, {"step": "CHC* + H* → CH2C*", "times": "3/4", "rev-vdW-DF2": [0.21, 0.86, 4.0, 5.7, 6.8], "r²SCAN+rVV10": [0.42, 0.95, 3.1, 4.8, 6.1], "optB88-vdW": [0.1, 0.89, 3.8, 5.5, 6.6], "RPBE": [0.03, 0.87, 3.9, 5.6, 6.7], "bonds_at_the_saddle": "C–H 1.37 Å", "log10_prefactor": 13.2}, {"step": "CH2C* + H* → CH2CH*", "times": "3/4", "rev-vdW-DF2": [0.31, 0.54, 7.5, 8.5, 9.2], "r²SCAN+rVV10": [0.21, 0.62, 6.6, 7.8, 8.6], "optB88-vdW": [0.3, 0.56, 7.3, 8.3, 9.1], "RPBE": [0.27, 0.56, 7.3, 8.4, 9.1], "bonds_at_the_saddle": "C–H 1.60 Å", "log10_prefactor": 13.3}, {"step": "C2* → 2 C*", "times": "3/4", "rev-vdW-DF2": [0.29, 1.45, -2.0, 0.7, 2.5], "r²SCAN+rVV10": [1.29, 2.15, -9.4, -5.5, -2.7], "optB88-vdW": [0.31, 1.49, -2.4, 0.3, 2.2], "RPBE": [0.58, 1.64, -4.0, -1.0, 1.1], "bonds_at_the_saddle": "C–C 1.90 Å", "log10_prefactor": 13.4}, {"step": "2 CH* → C2H2*", "times": "21/4", "rev-vdW-DF2": [-0.46, 0.75, 5.1, 6.5, 7.5], "r²SCAN+rVV10": [-1.15, 0.46, 8.2, 9.0, 9.7], "optB88-vdW": [-0.42, 0.79, 4.6, 6.1, 7.2], "RPBE": [-0.56, 0.72, 5.3, 6.7, 7.7], "bonds_at_the_saddle": "C–C 1.89 Å", "log10_prefactor": 13.0}, {"step": "C2H2* + H* → CH2CH*", "times": "6", "rev-vdW-DF2": [0.77, 0.94, 2.6, 4.4, 5.7], "r²SCAN+rVV10": [0.94, 0.98, 2.2, 4.1, 5.4], "optB88-vdW": [0.68, 0.93, 2.7, 4.5, 5.8], "RPBE": [0.64, 0.89, 3.1, 4.8, 6.0], "bonds_at_the_saddle": "C–H 1.22 Å", "log10_prefactor": 12.7}, {"step": "CH2CH* + H* → C2H4*", "times": "27/4", "rev-vdW-DF2": [-0.03, 0.49, 7.9, 8.9, 9.5], "r²SCAN+rVV10": [-0.16, 0.5, 7.9, 8.8, 9.5], "optB88-vdW": [-0.08, 0.53, 7.5, 8.5, 9.2], "RPBE": [-0.15, 0.53, 7.4, 8.5, 9.2], "bonds_at_the_saddle": "C–H 1.67 Å", "log10_prefactor": 13.2}, {"step": "C2H4* → C2H4(g)", "times": "27/4", "rev-vdW-DF2": [1.15, 1.15, 4.5, 6.6, 8.0], "r²SCAN+rVV10": [1.33, 1.33, 2.7, 5.1, 6.7], "optB88-vdW": [1.04, 1.04, 5.7, 7.6, 8.9], "RPBE": [0.28, 0.28, 13.0, 13.1, 13.1], "log10_prefactor": 16.7}]}]}, "competing_reactions": {"fastest_steps_of_each_reactant_and_ligand": {"Co(acac)3*": [{"step": "Co(acac)3* → Co(CH3C(O)CHC(CH2)O)(acac)2* + H*, with no saddle by assumption", "note": "Many starts of Co(acac)3* fell apart as they relaxed on the learned potential PET-MAD, so the simulation lets it split and rejoin with no saddle, beside any path that has one. DFT didn't test that.", "reaction_energy_eV": {"rev-vdW-DF2": -0.24, "r²SCAN+rVV10": -0.44, "optB88-vdW": -0.18, "RPBE": -0.1}}, {"step": "Co(acac)3* → Co(acac)2* + acac*", "values": "as above"}, {"step": "Co(acac)3* → Co(CH3C(O)CHC(CH2)O)(acac)2* + H*", "rev-vdW-DF2": [-0.24, 0.61, 7.1, 8.0, 8.7], "r²SCAN+rVV10": [-0.44, 0.97, 3.2, 4.8, 6.0], "optB88-vdW": [-0.18, 0.68, 6.4, 7.5, 8.2], "RPBE": [-0.1, 0.85, 4.5, 5.9, 6.9], "bonds_at_the_saddle": "C–H 1.46 Å", "log10_prefactor": 13.4}, {"step": "Co(acac)3* → Co(acac)3(g)", "rev-vdW-DF2": [2.61, 2.61, -7.3, -2.3, 1.2], "r²SCAN+rVV10": [3.41, 3.41, -15.9, -9.4, -4.8], "optB88-vdW": [2.55, 2.55, -6.7, -1.8, 1.6], "RPBE": [-1.96, 0.0, 13.0, 13.1, 13.1], "log10_prefactor": 20.6}], "chd*": [{"step": "chd* → cyclo[CH2CHCHCHCHCH]* + H*", "rev-vdW-DF2": [-0.52, 0.12, 12.6, 12.7, 12.7], "r²SCAN+rVV10": [-0.55, 0.08, 13.0, 13.0, 13.0], "optB88-vdW": [-0.48, 0.2, 11.8, 12.0, 12.2], "RPBE": [-0.37, 0.25, 11.3, 11.6, 11.8], "bonds_at_the_saddle": "C–H 1.39 Å", "log10_prefactor": 13.8}, {"step": "chd* → cyclo[CCHCH2CH2CHCH]* + H*", "values": "as above"}, {"step": "chd* → chd(g)", "rev-vdW-DF2": [1.77, 1.77, -1.0, 2.3, 4.5], "r²SCAN+rVV10": [1.9, 1.9, -2.4, 1.1, 3.6], "optB88-vdW": [1.6, 1.6, 0.7, 3.7, 5.8], "RPBE": [-0.02, 0.0, 13.0, 13.1, 13.1], "log10_prefactor": 17.8}], "acac*": [{"step": "acac* → CH3C(O)CHC(CH2)O* + H*", "values": "as above"}]}, "the_precursor_alone": {"about": "One dose and purge of the precursor on the clean face at 400 °C, in rev-vdW-DF2's simulation.", "gases_given_off_less_taken_up_per_nm2": {"H2(g)": 14, "CO(g)": 7.7, "Co(acac)3(g)": -1.3, "CO2(g)": 0.089}, "left_on_each_nm2": {"C*": 12, "C2*": 0.11}, "one_of_its_routes": "Co(acac)3(g) → Co(s) + 6 CO(g) + 21/2 H2(g) + 9 C*", "steps": [{"step": "Co(acac)3(g) → Co(acac)3*", "values": "as above"}, {"step": "Co(acac)3* → Co(acac)2* + acac*", "values": "as above"}, {"step": "Co(acac)2* → Co(CH3C(O)CHC(CH2)O)(acac)* + H*", "values": "as above"}, {"step": "Co(CH3C(O)CHC(CH2)O)(acac)* → Co(acac)* + CH3C(O)CHC(CH2)O*", "values": "as above"}, {"step": "Co(acac)* → Co(CH3C(O)CHC(CH2)O)* + H*", "values": "as above"}, {"step": "Co(CH3C(O)CHC(CH2)O)* → Co* + CH3C(O)CHC(CH2)O*", "values": "as above"}, {"step": "acac* → CH3C(O)CHC(CH2)O* + H*", "values": "as above"}, {"step": "CH3C(O)CHC(CH2)O* → CH2C(O)CHC(CH2)O* + H*", "times": "3", "values": "as above"}, {"step": "CH2C(O)CHC(CH2)O* → CH2C(O)CHC(CH)O* + H*", "times": "3", "values": "as above"}, {"step": "CH2C(O)CHC(CH)O* → CH2C(O)CHC(C)O* + H*", "times": "3", "values": "as above"}, {"step": "CH2C(O)CHC(C)O* → CC(O)CHCO* + CH2*", "times": "3", "values": "as above"}, {"step": "CC(O)CHCO* → OCCHCO* + C*", "times": "3", "values": "as above"}, {"step": "OCCHCO* → CHCO* + CO*", "times": "3", "values": "as above"}, {"step": "CHCO* → CO* + CH*", "times": "3", "values": "as above"}, {"step": "CO* → CO(g)", "times": "6", "values": "as above"}, {"step": "CH2* → CH* + H*", "times": "3", "values": "as above"}, {"step": "CH* → C* + H*", "times": "6", "rev-vdW-DF2": [0.28, 1.03, 3.3, 5.1, 6.3], "r²SCAN+rVV10": [0.4, 1.22, 1.3, 3.4, 4.9], "optB88-vdW": [0.33, 1.09, 2.7, 4.5, 5.9], "RPBE": [0.44, 1.2, 1.6, 3.6, 5.1], "bonds_at_the_saddle": "C–H 1.66 Å", "log10_prefactor": 14.2}, {"step": "2 H* → H2*, with no saddle by assumption", "times": "21/2", "note": "Many starts of H2* fell apart as they relaxed on the learned potential PET-MAD, so the simulation lets it split and rejoin with no saddle, beside any path that has one. DFT didn't test that.", "reaction_energy_eV": {"rev-vdW-DF2": 0.81, "r²SCAN+rVV10": 0.94, "optB88-vdW": 0.78, "RPBE": 0.78}}, {"step": "H2* → H2(g)", "times": "21/2", "rev-vdW-DF2": [0.29, 0.29, 11.6, 12.0, 12.3], "r²SCAN+rVV10": [0.34, 0.34, 11.0, 11.6, 11.9], "optB88-vdW": [0.22, 0.22, 12.4, 12.7, 12.9], "RPBE": [0.02, 0.02, 13.0, 13.1, 13.1], "log10_prefactor": 14.6}, {"step": "Co* → Co(s)", "values": "as above"}]}, "by_thermodynamics": {"about": "Each reactant's most favourable overall reaction by itself or with the film, whatever its rate, among the calculated solids and this network's gases, by rev-vdW-DF2's free energy at 300 °C.", "Co(acac)3": {"reaction": "Co(acac)3(g) → Co(s) + 27/4 C(s) + 3 CO2(g) + 21/4 CH4(g)", "electronic energy, and free energy at 200, 300 and 400 °C with each gas at 1 bar, in eV": {"rev-vdW-DF2": [-3.37, -8.51, -9.47, -10.42], "r²SCAN+rVV10": [-2.88, -8.03, -8.99, -9.93], "optB88-vdW": [-3.19, -8.34, -9.3, -10.24], "RPBE": [-4.44, -9.58, -10.55, -11.49]}, "agreement": "The functionals agree on the sign at 300 °C, where they differ by up to 1.56 eV, or 16% of its mean size."}, "chd": {"reaction": "chd(g) → 4 C(s) + 2 CH4(g)", "electronic energy, and free energy at 200, 300 and 400 °C with each gas at 1 bar, in eV": {"rev-vdW-DF2": [-2.61, -3.19, -3.29, -3.38], "r²SCAN+rVV10": [-2.76, -3.33, -3.44, -3.53], "optB88-vdW": [-2.65, -3.22, -3.32, -3.42], "RPBE": [-2.14, -2.71, -2.81, -2.91]}, "agreement": "The functionals agree on the sign at 300 °C, where they differ by up to 0.63 eV, or 20% of its mean size."}}, "decomposition_in_the_gas": {"method": "Single points in Gaussian bases in our DFT code, on PBE0-D3(BJ) structures, for the single steps that a search with the learned potential OrbMol-v2 found likeliest. Saddles have transition-state theory's rates, and bonds that break without one a ceiling, from rejoining at every collision. The rates are for 10 Pa of the vapour in 100 Pa of N2, and are forward ones alone, so less is lost where the products rejoin. Surfaces, chains and routes of several steps aren't counted, and can be far faster. Against 5 measured rates of silanes' and aluminium alkyls' eliminations at high pressure, the rates were off by a mean factor of 18.1 in ωB97M-V, 19.8 in PBE0-D3(BJ) and 86.0 in r²SCAN-D4. As free-energy barriers, in ωB97M-V, 8 differences between them of over 0.2 eV (0.68 on average) were 29% off, and 100% had the right sign. So ωB97M-V missed our pass mark (tenfold, with differences under 50% off and 85% right in sign). No transition metal's rate was checked, nor the slowing at low pressure. These rates aren't in the simulation.", "Co(acac)3": {"fastest_at_400_°C": "Co(acac)3 → Co(acac)2 + acac", "doubts": ["Some of these results are doubtful; see the notes after them."], "log10 of a ceiling on the calculated channels' forward rate per second at 200, 300 and 400 °C": {"ωB97M-V": [3.7, 6.5, 6.8], "PBE0-D3(BJ)": [6.1, 6.8, 6.8], "r²SCAN-D4": [-4.1, 0.7, 4.1], "ωB97M(2)": [-4.9, 0.1, 3.5]}, "notes_on_the_results": {"doubts": ["The fastest channel, Co(acac)3 → Co(acac)2 + acac, needs a change of spin, so its real rate may be lower by many powers of ten."]}}, "chd": {"fastest_at_400_°C": "chd → cyclo[CH2CHCHCHCHCH] + H", "doubts": ["A molecule with a ring or a multiple bond often falls apart fastest by a shift of hydrogen, a retro-ene step or its ring's opening, which the total lacks."], "log10 of a ceiling on the calculated channels' forward rate per second at 200, 300 and 400 °C": {"ωB97M-V": [-17.9, -11.9, -7.6], "PBE0-D3(BJ)": [-15.8, -10.2, -6.2], "r²SCAN-D4": [-14.8, -9.3, -5.4], "ωB97M(2)": [-18.4, -12.3, -7.9], "CCSD(T)": [-18.5, -12.3, -8.0]}}}}, "simulated_growth": {"about": "Simulated every 25 °C. Growth is the metal's atoms a nm² in the last cycle, and counts from 0.15. It's unlimited, as in chemical vapour deposition, if it's over 30 or if a dose of the precursor by itself still deposits over a quarter as much after 200 to 1,900 s of it, on the shared steps, which lack any traps or routes that this cycle's add. That deposit may then still be changing, by tenfold or more. What one reactant deposits otherwise is named at about that share, and etching is a net loss of the metal. Such rates assume an endless supply of gas. Self-limited growth needn't be saturated, since the cycle may clear the residues that stop a reactant by itself. A window is where growth is self-limited, the metal's share of the deposit is within 9 at.% of the film's, the precursor doesn't go on depositing with its residues, and no foreign solid is named. One is named only if it's favoured at the end of every dose (in unlimited growth, of the precursor's), among the elements and the incomplete set of compounds, nearly all binary, that were calculated. The face also has to hold over one atom a nm² of each of its foreign elements, even if only in whole ligands, so a solid may be favoured within a window too. Of several, the one that gains most for each of its atoms is named, though another may be more stable. Where the cycles swing, and no solid passes that test in all of them, one that passes it in over half of them is named. All four functionals put every checked deposition from a halide, a carbonyl or RuO4 too far uphill, by about half of its enthalpy's mean size, so a lack of growth, or etching, may be false even where they agree.", "doubt": "With no Hubbard U, rev-vdW-DF2 forms CoO from its elements with a static energy of -1.58 eV, 32% less in size than r²SCAN+rVV10's -2.33, so it may miss an oxide. As the precursor lands, a ligand already lets go of much of its hold on the metal, so its binding includes that, and its first barriers aren't those of the whole molecule. Whether a search finds such a form is partly chance, and can make similar precursors' binding differ by over 2 eV. The precursor's carbon has no sink in the model's main runs, so any that stays shuts the face, and limits the growth by assumption. A lack of deposition by the precursor alone, or a window's upper end, is therefore no sign that it's stable. In the other limit, if its carbon can also become graphite with no barrier, which may be too easy, the precursor alone first goes on depositing at 175 °C in rev-vdW-DF2. Only bare C atoms and chains become graphite, so any other fragments can jam the face, and delay that by over 100 K. At 275 °C in r²SCAN+rVV10 the cycles don't settle, but swing, and their mean is given. Such swings need the model's uniform layer, and may not be real. Near or below the simulated amounts of C*, DFT's layers rebuild the face or react, so their saturation is unsure, and a real face may go on reacting.", "rev-vdW-DF2": {"outcomes": {"50 to 650 °C": "no growth of Co, with solid C favoured"}, "°C": [100, 150, 200, 250, 300, 350, 400], "Co in a cycle": [0, 0, 0, 0, 0, 0, 0], "Co from the precursor alone, with no sink for its carbon": [0, 0.0053, 0, 0, 0, 0, 0], "Co from the precursor alone, if its residues can form solids, and its carbon graphite, with no barrier": [0, 0.031, 1.4, 28, 280, 1900, 8900], "where_the_layer_swings_from_cycle_to_cycle_so_that_the_last_ones'_mean_is_given": "475 to 650 °C", "C left in broken ligands by its first dose": [12, 11, 11, 14, 13, 12, 12], "at_400_°C_where_the_cycles_give_no_growth": {"left_on_each_nm2": {"C*": 6.0, "CCHCC*": 2.5}}}, "r²SCAN+rVV10": {"outcomes": {"50 to 200 °C": "no growth of Co, with solid C favoured", "225 to 475 °C": "self-limited growth, with solid C favoured", "500 to 650 °C": "no growth of Co, with solid C favoured"}, "°C": [100, 150, 200, 250, 300, 350, 400], "Co in a cycle": [0, 0.051, 0, 0.53, 0.5, 0.3, 0.2], "Co from the precursor alone, with no sink for its carbon": [0.014, 0.0075, 0, 0, 0, 0, 0], "Co from the precursor alone, if its residues can form solids, and its carbon graphite, with no barrier": [0.014, 0.025, 0.29, 2.1, 17, 21, 8.3], "earlier_cycles_that_did_grow_where_the_last_doesn't,_if_ten_or_more": {"175 °C": 10}, "where_the_layer_swings_from_cycle_to_cycle_so_that_the_last_ones'_mean_is_given": "275 °C", "C left in broken ligands by its first dose": [5.4, 10, 12, 12, 11, 10, 9.0], "at_200_°C_where_the_cycles_give_no_growth": {"left_on_each_nm2": {"CHCCHCHC*": 3.8, "CCHCC*": 0.27}, "most_limiting_step": "chd(g) → chd*, in the dose and purge of chd. Its barrier on the bare face is 0.00 eV. Made ten times faster both ways, it raises the growth a few cycles later from 0.0037 to 0.12, the most of 47 tried that pile up no residue. Over the last 20 of 200 more cycles the mean growth is 0.18 with that haste, and 0.0037 without."}}, "optB88-vdW": {"outcomes": {"50 to 175 °C": "no growth of Co, with solid C favoured", "200 °C": "self-limited growth, with solid C favoured", "225 to 650 °C": "no growth of Co, with solid C favoured"}, "°C": [100, 150, 200, 250, 300, 350, 400], "Co in a cycle": [0, 0.011, 0.46, 0, 0, 0, 0], "Co from the precursor alone, with no sink for its carbon": [0, 0, 0, 0, 0, 0, 0], "Co from the precursor alone, if its residues can form solids, and its carbon graphite, with no barrier": [0.0068, 0.15, 5.7, 88, 420, 65, 2.2], "C left in broken ligands by its first dose": [11, 11, 12, 12, 11, 10, 12], "at_175_°C_where_the_cycles_give_no_growth": {"left_on_each_nm2": {"CHCCHCHC*": 3.1, "C*": 0.65, "CCHCHC*": 0.48, "CCHCC*": 0.081}, "most_limiting_step": "CHCCHCHC* + CH* → CHCHCCHCHC*, in the dose and purge of chd. Its barrier on the bare face is 1.13 eV. Made ten times faster both ways, it raises the growth a few cycles later from 0.074 to 0.36, the most of 42 tried that pile up no residue. Over the last 20 of 200 more cycles the mean growth is 0.38 with that haste, and 0.074 without."}}, "RPBE": {"outcomes": {"50 to 275 °C": "no growth of Co", "300 to 650 °C": "no growth of Co, with solid C favoured"}, "°C": [100, 150, 200, 250, 300, 350, 400], "Co in a cycle": [0, 0, 0, 0, 0, 0, 0], "Co from the precursor alone, with no sink for its carbon": [0, 0, 0, 0, 0, 0, 0], "Co from the precursor alone, if its residues can form solids, and its carbon graphite, with no barrier": [0, 0, 0, 0, 0, 0, 0], "C left in broken ligands by its first dose": [0, 0, 0, 0, 0, 0, 0], "at_400_°C_where_the_cycles_give_no_growth": {"left_on_each_nm2": {"C2*": 1.1, "C*": 1.1}}}, "rev-vdW-DF2, if every adsorbate crowds every other": {"50 to 650 °C": "no growth of Co, with solid C favoured"}}, "one_simulated_cycle": {"about": "Cycle 100 of rev-vdW-DF2's simulation at 400 °C, on each nm². Only the largest amounts are given.", "doses": [{"dose": "Co(acac)3", "gases_given_off_less_taken_up": {}, "left_after_its_purge": {"C*": 6.0, "CCHCC*": 2.5}}, {"dose": "chd", "gases_given_off_less_taken_up": {}, "left_after_its_purge": {"C*": 6.0, "CCHCC*": 2.5}}]}, "simulated_window_up_to_400_°C": {"rev-vdW-DF2": "none", "r²SCAN+rVV10": "none", "optB88-vdW": "none", "RPBE": "none", "agreement": "No functional has one.", "rev-vdW-DF2, if every adsorbate crowds every other": "none", "self-limited growth, without the window's other conditions": {"rev-vdW-DF2": "none", "r²SCAN+rVV10": "225 to 400 °C", "optB88-vdW": "200 °C", "RPBE": "none"}}}